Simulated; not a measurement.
{"formula": "Ag2SnSe3", "space_group": "Cmc2_1", "property": "spin–orbit splittings at the band edges", "method": {"name": "r²SCAN with spin–orbit coupling", "program": "dft", "known_error": "In our tests on 11 semiconductors with no atom heavier than tellurium, r²SCAN's split-off energies were typically 5% under the measured ones (in Carrier and Wei, arXiv:cond-mat/0403409), while its gaps are usually too narrow, and its spin splittings have had only one test against measurement (Sakano et al., arXiv:1205.3005)."}, "notes": ["The bands, and so the gap, were made self-consistent with spin–orbit coupling, with no atom moved.", "Coordinates of k are in the reciprocal axes of the conventional cell.", "The remaining notes are on the crystal's structure and ground state.", "The ground state's two gaps alone don't show whether spin–orbit coupling has inverted the bands.", "r²SCAN+rVV10 puts Cu's and Ag's filled d levels too high, so such a compound's gap is typically 0.6 to 1.1 eV too narrow, and can close."], "caution": "Some of these results are doubtful; see the notes after them.", "values": {"r²SCAN_gap_without_the_coupling_eV": 0.2, "r²SCAN_gap_with_the_coupling_eV": 0.14, "valence_top_at": "near k = (0, 0.02, 0)", "conduction_bottom_at": "near k = (0.01, 0, 0)", "valence_spin_splitting_meV": 41, "valence_spin_splitting_coefficient_α_eV_Å": 1.6, "conduction_spin_splitting_meV": 7, "conduction_spin_splitting_coefficient_α_eV_Å": 0.7}, "measured": ["Measured on Ag2SnSe3 (phase not stated): band gap 0.81 eV (293 K, photoelectric gap, photoconductivity).", "Measured on Ag2SnSe3 (phase not stated): band gap 0.81 eV (293 K, photoelectric measurements)."], "structure": {"cell": {"a": 12.679, "b": 7.399, "c": 6.999}, "sites": [["Ag", "8b", 0.1616, 0.1541, 0], ["Sn", "4a", 0, 0.3306, 0.4714], ["Se", "4a", 0, 0.3363, 0.8489], ["Se", "8b", 0.1675, 0.1778, 0.3722]], "relaxed_in": "r²SCAN+rVV10", "starting_structure": "a calculated one from the Open Quantum Materials Database"}, "ground_state": {"method": "r²SCAN+rVV10", "program": "dft", "energy_above_hull_meV_per_atom": 33, "magnetic_order": "none"}, "notes_on_the_results": {"notes": ["In so narrow a gap the coupling may have inverted the bands, which this calculation doesn't check.", "r²SCAN's gap with the coupling, 0.14 eV, is well under HSE06's with spin–orbit coupling, 0.61, which can make the spin splittings many times too large.", "Without the coupling, the valence edge at Γ has three levels within 198 meV. With it, the second pair of levels there lies 61 meV lower than the first, and the third 277 meV lower. The closest fit to one threefold level has a split-off energy of 162 meV. That doesn't count as a value, since the coupling may have carried them past the other edge.", "Without the coupling, the conduction edge isn't a threefold level that lies clear of the other bands, so it gets no split-off energy.", "Spins at the valence edge: the band's two branches lie 41 meV apart. The edge lies 0.013 Å⁻¹ from Γ, where time reversal makes them meet, and 10 meV higher than the band there. Near Γ they part by 2αk, with a linear coefficient α of 1.63 eV Å along [0 1 0] and next to nothing across it. The spins keep mostly to one axis, along [1 0 0]. Their component along it makes up 100% of their squared length, with each direction of k weighted by its splitting squared.", "Spins at the conduction edge: the band's two branches lie 7.2 meV apart. The edge lies 0.005 Å⁻¹ from Γ, where time reversal makes them meet, and 2.0 meV lower than the band there. Near Γ they part by 2αk, with a linear coefficient α of 0.70 eV Å along [1 0 0], 0.41 along [0 1 0], and next to nothing at right angles to both. The spins circle round the point at right angles to k, in Rashba's pattern. Their component along any one axis makes up at most 74% of their squared length, with each direction of k weighted by its splitting squared.", "The remaining notes are on the crystal's structure and ground state.", "Another structure of this formula, one built by analogy in space group Cc, lies 14 meV per atom below the crystal."]}, "run_times": {"this_property": ["r²SCAN single point, 2 runs (12 atoms): 21 s (36 k-points) and 65 s (120 k-points) on 4 vCPUs (AMD EPYC).", "r²SCAN single point with band energies (12 atoms, 72 k-points, bands at 84 k-points): 18 s on 16 vCPUs (AMD EPYC).", "r²SCAN single point with band energies, 2 runs (12 atoms, 72 k-points): 43 s (bands at 4 k-points) and 52 s (bands at 11 k-points) on 4 vCPUs (AMD EPYC).", "r²SCAN+SOC single point with band energies (12 atoms, 48 k-points, with a search for the band edges): 6.6 min on 16 vCPUs (AMD EPYC).", "Together these used 2.0 vCPU-hours."]}}